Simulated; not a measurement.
{"formula": "Ba2Ir3O10", "space_group": "C2/m", "property": "band gap", "method": {"name": "HSE06, without phonons or spin–orbit coupling", "program": "dft", "known_error": "In our one test on a magnet of a 4d or 5d metal HSE06's gap was about 2 eV wider than the measured one, and in 44 magnetic insulators of 3d metals it missed by 0.7 eV on average."}, "notes": ["Whether the gap is direct is judged in the zone of the magnetic cell, which is twice as large as the crystal's primitive cell and folds its bands.", "HSE06 with spin–orbit coupling isn't set up here for magnets.", "Spin–orbit coupling, which is left out, may change this gap.", "An atomic sphere holds only a third to three quarters of a 4d or 5d ion's spin.", "The remaining notes are on the crystal's structure and ground state.", "Without a U, r²SCAN can turn an insulating oxide or halide with moments into a metal.", "The magnetic orders were compared without spin–orbit coupling, which is strong on Ir, and can change which is lowest.", "r²SCAN can give a metal moments that are too large, or that the real one lacks, and can choose the wrong order."], "caution": "Some of these results are doubtful; see the notes after them.", "structure": {"cell": {"a": 18.256, "b": 6.082, "c": 7.629, "beta": 112.65}, "sites": [["Ba", "4i", 0.114, 0, 0.7195], ["Ba", "4i", 0.2154, 0, 0.3035], ["Ir", "4g", 0, 0.2474, 0], ["Ir", "4i", 0.3226, 0, 0.9846], ["Ir", "4i", 0.4211, 0, 0.5332], ["O", "4e", 0.25, 0.25, 0], ["O", "4h", 0, 0.295, 0.5], ["O", "4i", 0.022, 0, 0.1752], ["O", "4i", 0.2707, 0, 0.7288], ["O", "4i", 0.3675, 0, 0.2613], ["O", "4i", 0.4754, 0, 0.816], ["O", "8j", 0.1087, 0.2555, 0.017], ["O", "8j", 0.1428, 0.2703, 0.4574]], "relaxed_in": "r²SCAN", "starting_structure": "a calculated one from the Alexandria database"}, "values": {"band_gap_eV": 0.67, "gap_type": "direct", "least_direct_gap_eV": 0.67, "band_gap_with_spin_orbit_eV": null, "sizes_of_the_largest_moments_within_atomic_spheres_μB": {"Ir": 0.97, "O": 0.47}}, "ground_state": {"method": "r²SCAN", "program": "dft", "energy_above_hull_meV_per_atom": 28, "band_gap_eV": 0.0, "band_gap_with_spin_orbit_eV": 0.0, "magnetic_order": "antiferromagnetic"}, "notes_on_the_results": {"notes": ["HSE06 can hold up moments and open a false gap in a compound of a 4d or 5d metal that is really a metal, as many ruthenates and molybdates are.", "The structure was relaxed as a metal's, since r²SCAN leaves it no gap.", "The remaining notes are on the crystal's structure and ground state.", "In its magnetic order, a distortion shifts atoms by up to 0.01 Å, which is averaged out in the structure that is given.", "Spin–orbit coupling takes the ground state's density of states at the Fermi level from 0.17 to 0.29 per eV per atom."]}, "run_times": {"this_property": ["HSE06 single point with band energies, 2 runs (60 atoms, 8 k-points, bands at 7 k-points, spin-polarised): 1.9 to 2.7 min each on 32 vCPUs (AMD EPYC).", "PBEsol+U single point, 7 runs (60 atoms, 8 k-points, spin-polarised): 18 to 29 s each on 16 vCPUs (AMD EPYC), summing to 2.8 min.", "PBEsol+U search for the lowest filling of the orbitals (60 atoms, 8 k-points, spin-polarised, light settings): 12 min on 16 vCPUs (AMD EPYC).", "HSE06 single point with band energies (60 atoms, 8 k-points, bands at 7 k-points, spin-polarised): 18 min on 32 vCPUs (AMD EPYC).", "Together these used 16 vCPU-hours."]}}